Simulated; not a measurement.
{"series": "A molecule breaks one of a surface atom's bonds (the etchant: HCl; the proton's relay: none; the atom's end groups: F₃; the atom's bonds to the solid: 1; the earlier steps: 1 × HF; the kind of bond: one to the solid)", "what_changes": "the surface and its site", "about": "These values are gathered from the members' own records, and the series may have further members that aren't given here. A pair of members is compared in the methods that have both. The methods disagree on it if two put it in opposite orders, each by more than any stated margin, and it's otherwise too close to tell if one is within that margin. Signs are counted likewise. A percentage is null where the mean size is within the margin. Agreement between methods doesn't show that they're right.", "quantities": [{"quantity": "the barrier from the lowest earlier minimum on the surface to the saddle, in eV", "methods_and_checks": ["Plane-wave PAW DFT on slabs in VASP 6.6.1, with no zero-point terms. A learned potential proposed the structures, r²SCAN+rVV10 converged them, and any other method is a single point on those. Where 17 saddles from the same search were set against experiments, mostly for small molecules on silicon and metals, r²SCAN+rVV10's energy from the gas was off by 0.38 eV on average (70% of their mean size), and too low in 16. Against seven measured activation energies of eliminations from silanes, halodisilanes and germanes in the gas, r²SCAN+rVV10 with zero-point terms was off by 0.18 eV on average (8%), and missed our mark on the changes between like reactions (0.28 eV off, or about 100% of their mean size). On those molecules ωB97M-V (7%) and CCSD(T) (5%) met our marks. The highest step of one atom's removal didn't predict the measured activation energies of eight whole etches of Si and SiO₂, and missed our mark. Three of those, all by halogens or their atoms, had a stage for which no path to a stable product was found, and the other five were off by 0.8 eV on average (about 80%). These checks, and any counts of repeated searches, are from calculations in our DFT code, another code. The quickest 26 of 28 steps that were searched afresh in both codes had the same sort of outcome, though in one a search found only a part of the path. Their r²SCAN+rVV10 barriers and other energies differed by a mean 0.018 eV (under 2%), and by at most 0.05 eV but for two reaction energies (0.13 and 0.28 eV), whose searches probably found different products. The other 2 weren't compared. RPBE has no dispersion term, so can put a state that dispersion binds, as it does a large adsorbed molecule, far too high. The methods' agreement is therefore also counted without it. A value “on a cluster” is a hybrid's on the slab, corrected to the named method on a cluster that is cut from it, and so isn't independent of that hybrid's."], "members": [{"member": "amorphous SiO₂ with 4.1 F per nm²; site 2; (*O)SiF₃; bond to *O (a back bond)", "note": "Its own record lists a doubt.", "r²SCAN+rVV10": 1.27, "CCSD(T) on a cluster": 1.58, "HSE06-D3(BJ)": 1.35, "rev-vdW-DF2": 1.21, "RPBE": 1.47, "ωB97M-V on a cluster": 1.45}, {"member": "α-quartz SiO₂(0001) with 9.7 F per nm²; site 1; (*O)SiF₃; bond to *O (a back bond)", "note": "Its own record lists a doubt.", "r²SCAN+rVV10": 1.54, "CCSD(T) on a cluster": 1.93, "HSE06-D3(BJ)": 1.69, "rev-vdW-DF2": 1.54, "RPBE": 2.09, "ωB97M-V on a cluster": 1.78}], "agreement": {"margin": 0.03, "all methods but CCSD(T) on a cluster and RPBE and ωB97M-V on a cluster": {"on_each_member's_sign": {"agree": 2, "disagree": 0}, "on_each_pair's_order": {"agree": 1, "disagree": 0}}, "all methods": {"on_each_member's_sign": {"agree": 2, "disagree": 0}, "on_each_pair's_order": {"agree": 1, "disagree": 0}}, "HSE06-D3(BJ) against r²SCAN+rVV10": {"on_each_member's_sign": {"agree": 2, "disagree": 0}, "on_each_pair's_order": {"agree": 1, "disagree": 0}, "mean_difference": 0.115, "mean_absolute_difference_as_percent_of_the_mean_size": 8.2, "mean_absolute_difference_in_changes_between_members_as_percent_of_their_mean_size": 25.9}, "rev-vdW-DF2 against r²SCAN+rVV10": {"on_each_member's_sign": {"agree": 2, "disagree": 0}, "on_each_pair's_order": {"agree": 1, "disagree": 0}, "mean_difference": -0.03, "mean_absolute_difference_as_percent_of_the_mean_size": 2.1, "mean_absolute_difference_in_changes_between_members_as_percent_of_their_mean_size": 22.2}, "CCSD(T) on a cluster against r²SCAN+rVV10": {"on_each_member's_sign": {"agree": 2, "disagree": 0}, "on_each_pair's_order": {"agree": 1, "disagree": 0}, "mean_difference": 0.35, "mean_absolute_difference_as_percent_of_the_mean_size": 24.9, "mean_absolute_difference_in_changes_between_members_as_percent_of_their_mean_size": 29.6}, "RPBE against r²SCAN+rVV10": {"on_each_member's_sign": {"agree": 2, "disagree": 0}, "on_each_pair's_order": {"agree": 1, "disagree": 0}, "mean_difference": 0.375, "mean_absolute_difference_as_percent_of_the_mean_size": 26.7, "mean_absolute_difference_in_changes_between_members_as_percent_of_their_mean_size": 129.6}, "ωB97M-V on a cluster against r²SCAN+rVV10": {"on_each_member's_sign": {"agree": 2, "disagree": 0}, "on_each_pair's_order": {"agree": 1, "disagree": 0}, "mean_difference": 0.21, "mean_absolute_difference_as_percent_of_the_mean_size": 14.9, "mean_absolute_difference_in_changes_between_members_as_percent_of_their_mean_size": 22.2}}}, {"quantity": "the largest rise on the whole way from the reactants to the products, any desorption included, in eV", "methods_and_checks": ["Plane-wave PAW DFT on slabs in VASP 6.6.1, with no zero-point terms. A learned potential proposed the structures, r²SCAN+rVV10 converged them, and any other method is a single point on those. Where 17 saddles from the same search were set against experiments, mostly for small molecules on silicon and metals, r²SCAN+rVV10's energy from the gas was off by 0.38 eV on average (70% of their mean size), and too low in 16. Against seven measured activation energies of eliminations from silanes, halodisilanes and germanes in the gas, r²SCAN+rVV10 with zero-point terms was off by 0.18 eV on average (8%), and missed our mark on the changes between like reactions (0.28 eV off, or about 100% of their mean size). On those molecules ωB97M-V (7%) and CCSD(T) (5%) met our marks. The highest step of one atom's removal didn't predict the measured activation energies of eight whole etches of Si and SiO₂, and missed our mark. Three of those, all by halogens or their atoms, had a stage for which no path to a stable product was found, and the other five were off by 0.8 eV on average (about 80%). These checks, and any counts of repeated searches, are from calculations in our DFT code, another code. The quickest 26 of 28 steps that were searched afresh in both codes had the same sort of outcome, though in one a search found only a part of the path. Their r²SCAN+rVV10 barriers and other energies differed by a mean 0.018 eV (under 2%), and by at most 0.05 eV but for two reaction energies (0.13 and 0.28 eV), whose searches probably found different products. The other 2 weren't compared. RPBE has no dispersion term, so can put a state that dispersion binds, as it does a large adsorbed molecule, far too high. The methods' agreement is therefore also counted without it. A value “on a cluster” is a hybrid's on the slab, corrected to the named method on a cluster that is cut from it, and so isn't independent of that hybrid's."], "members": [{"member": "amorphous SiO₂ with 4.1 F per nm²; site 2; (*O)SiF₃; bond to *O (a back bond)", "note": "Its own record lists a doubt.", "r²SCAN+rVV10": 1.27, "CCSD(T) on a cluster": 1.58, "HSE06-D3(BJ)": 1.35, "rev-vdW-DF2": 1.21, "RPBE": 1.47, "ωB97M-V on a cluster": 1.45}, {"member": "α-quartz SiO₂(0001) with 9.7 F per nm²; site 1; (*O)SiF₃; bond to *O (a back bond)", "note": "Its own record lists a doubt.", "r²SCAN+rVV10": 1.54, "CCSD(T) on a cluster": 1.93, "HSE06-D3(BJ)": 1.69, "rev-vdW-DF2": 1.54, "RPBE": 2.17, "ωB97M-V on a cluster": 1.78}], "agreement": {"margin": 0.03, "all methods but CCSD(T) on a cluster and RPBE and ωB97M-V on a cluster": {"on_each_member's_sign": {"agree": 2, "disagree": 0}, "on_each_pair's_order": {"agree": 1, "disagree": 0}}, "all methods": {"on_each_member's_sign": {"agree": 2, "disagree": 0}, "on_each_pair's_order": {"agree": 1, "disagree": 0}}, "HSE06-D3(BJ) against r²SCAN+rVV10": {"on_each_member's_sign": {"agree": 2, "disagree": 0}, "on_each_pair's_order": {"agree": 1, "disagree": 0}, "mean_difference": 0.115, "mean_absolute_difference_as_percent_of_the_mean_size": 8.2, "mean_absolute_difference_in_changes_between_members_as_percent_of_their_mean_size": 25.9}, "rev-vdW-DF2 against r²SCAN+rVV10": {"on_each_member's_sign": {"agree": 2, "disagree": 0}, "on_each_pair's_order": {"agree": 1, "disagree": 0}, "mean_difference": -0.03, "mean_absolute_difference_as_percent_of_the_mean_size": 2.1, "mean_absolute_difference_in_changes_between_members_as_percent_of_their_mean_size": 22.2}, "CCSD(T) on a cluster against r²SCAN+rVV10": {"on_each_member's_sign": {"agree": 2, "disagree": 0}, "on_each_pair's_order": {"agree": 1, "disagree": 0}, "mean_difference": 0.35, "mean_absolute_difference_as_percent_of_the_mean_size": 24.9, "mean_absolute_difference_in_changes_between_members_as_percent_of_their_mean_size": 29.6}, "RPBE against r²SCAN+rVV10": {"on_each_member's_sign": {"agree": 2, "disagree": 0}, "on_each_pair's_order": {"agree": 1, "disagree": 0}, "mean_difference": 0.415, "mean_absolute_difference_as_percent_of_the_mean_size": 29.5, "mean_absolute_difference_in_changes_between_members_as_percent_of_their_mean_size": 159.3}, "ωB97M-V on a cluster against r²SCAN+rVV10": {"on_each_member's_sign": {"agree": 2, "disagree": 0}, "on_each_pair's_order": {"agree": 1, "disagree": 0}, "mean_difference": 0.21, "mean_absolute_difference_as_percent_of_the_mean_size": 14.9, "mean_absolute_difference_in_changes_between_members_as_percent_of_their_mean_size": 22.2}}}, {"quantity": "the saddle's energy from the gas, in eV", "methods_and_checks": ["Plane-wave PAW DFT on slabs in VASP 6.6.1, with no zero-point terms. A learned potential proposed the structures, r²SCAN+rVV10 converged them, and any other method is a single point on those. Where 17 saddles from the same search were set against experiments, mostly for small molecules on silicon and metals, r²SCAN+rVV10's energy from the gas was off by 0.38 eV on average (70% of their mean size), and too low in 16. Against seven measured activation energies of eliminations from silanes, halodisilanes and germanes in the gas, r²SCAN+rVV10 with zero-point terms was off by 0.18 eV on average (8%), and missed our mark on the changes between like reactions (0.28 eV off, or about 100% of their mean size). On those molecules ωB97M-V (7%) and CCSD(T) (5%) met our marks. The highest step of one atom's removal didn't predict the measured activation energies of eight whole etches of Si and SiO₂, and missed our mark. Three of those, all by halogens or their atoms, had a stage for which no path to a stable product was found, and the other five were off by 0.8 eV on average (about 80%). These checks, and any counts of repeated searches, are from calculations in our DFT code, another code. The quickest 26 of 28 steps that were searched afresh in both codes had the same sort of outcome, though in one a search found only a part of the path. Their r²SCAN+rVV10 barriers and other energies differed by a mean 0.018 eV (under 2%), and by at most 0.05 eV but for two reaction energies (0.13 and 0.28 eV), whose searches probably found different products. The other 2 weren't compared. RPBE has no dispersion term, so can put a state that dispersion binds, as it does a large adsorbed molecule, far too high. The methods' agreement is therefore also counted without it. A value “on a cluster” is a hybrid's on the slab, corrected to the named method on a cluster that is cut from it, and so isn't independent of that hybrid's."], "members": [{"member": "amorphous SiO₂ with 4.1 F per nm²; site 2; (*O)SiF₃; bond to *O (a back bond)", "note": "Its own record lists a doubt.", "r²SCAN+rVV10": 1.08, "CCSD(T) on a cluster": 1.42, "HSE06-D3(BJ)": 1.17, "rev-vdW-DF2": 1.05, "RPBE": 1.49, "ωB97M-V on a cluster": 1.26}, {"member": "α-quartz SiO₂(0001) with 9.7 F per nm²; site 1; (*O)SiF₃; bond to *O (a back bond)", "note": "Its own record lists a doubt.", "r²SCAN+rVV10": 1.32, "CCSD(T) on a cluster": 1.73, "HSE06-D3(BJ)": 1.48, "rev-vdW-DF2": 1.36, "RPBE": 2.17, "ωB97M-V on a cluster": 1.58}], "agreement": {"margin": 0.03, "all methods but CCSD(T) on a cluster and RPBE and ωB97M-V on a cluster": {"on_each_member's_sign": {"agree": 2, "disagree": 0}, "on_each_pair's_order": {"agree": 1, "disagree": 0}}, "all methods": {"on_each_member's_sign": {"agree": 2, "disagree": 0}, "on_each_pair's_order": {"agree": 1, "disagree": 0}}, "HSE06-D3(BJ) against r²SCAN+rVV10": {"on_each_member's_sign": {"agree": 2, "disagree": 0}, "on_each_pair's_order": {"agree": 1, "disagree": 0}, "mean_difference": 0.125, "mean_absolute_difference_as_percent_of_the_mean_size": 10.4, "mean_absolute_difference_in_changes_between_members_as_percent_of_their_mean_size": 29.2}, "rev-vdW-DF2 against r²SCAN+rVV10": {"on_each_member's_sign": {"agree": 2, "disagree": 0}, "on_each_pair's_order": {"agree": 1, "disagree": 0}, "mean_difference": 0.005, "mean_absolute_difference_as_percent_of_the_mean_size": 2.9, "mean_absolute_difference_in_changes_between_members_as_percent_of_their_mean_size": 29.2}, "CCSD(T) on a cluster against r²SCAN+rVV10": {"on_each_member's_sign": {"agree": 2, "disagree": 0}, "on_each_pair's_order": {"agree": 1, "disagree": 0}, "mean_difference": 0.375, "mean_absolute_difference_as_percent_of_the_mean_size": 31.2, "mean_absolute_difference_in_changes_between_members_as_percent_of_their_mean_size": 29.2}, "RPBE against r²SCAN+rVV10": {"on_each_member's_sign": {"agree": 2, "disagree": 0}, "on_each_pair's_order": {"agree": 1, "disagree": 0}, "mean_difference": 0.63, "mean_absolute_difference_as_percent_of_the_mean_size": 52.5, "mean_absolute_difference_in_changes_between_members_as_percent_of_their_mean_size": 183.3}, "ωB97M-V on a cluster against r²SCAN+rVV10": {"on_each_member's_sign": {"agree": 2, "disagree": 0}, "on_each_pair's_order": {"agree": 1, "disagree": 0}, "mean_difference": 0.22, "mean_absolute_difference_as_percent_of_the_mean_size": 18.3, "mean_absolute_difference_in_changes_between_members_as_percent_of_their_mean_size": 33.3}}}, {"quantity": "the adsorption energy, in eV", "methods_and_checks": ["Plane-wave PAW DFT on slabs in VASP 6.6.1, with no zero-point terms. A learned potential proposed the structures, r²SCAN+rVV10 converged them, and any other method is a single point on those. Where 17 saddles from the same search were set against experiments, mostly for small molecules on silicon and metals, r²SCAN+rVV10's energy from the gas was off by 0.38 eV on average (70% of their mean size), and too low in 16. Against seven measured activation energies of eliminations from silanes, halodisilanes and germanes in the gas, r²SCAN+rVV10 with zero-point terms was off by 0.18 eV on average (8%), and missed our mark on the changes between like reactions (0.28 eV off, or about 100% of their mean size). On those molecules ωB97M-V (7%) and CCSD(T) (5%) met our marks. The highest step of one atom's removal didn't predict the measured activation energies of eight whole etches of Si and SiO₂, and missed our mark. Three of those, all by halogens or their atoms, had a stage for which no path to a stable product was found, and the other five were off by 0.8 eV on average (about 80%). These checks, and any counts of repeated searches, are from calculations in our DFT code, another code. The quickest 26 of 28 steps that were searched afresh in both codes had the same sort of outcome, though in one a search found only a part of the path. Their r²SCAN+rVV10 barriers and other energies differed by a mean 0.018 eV (under 2%), and by at most 0.05 eV but for two reaction energies (0.13 and 0.28 eV), whose searches probably found different products. The other 2 weren't compared. RPBE has no dispersion term, so can put a state that dispersion binds, as it does a large adsorbed molecule, far too high. The methods' agreement is therefore also counted without it. A value “on a cluster” is a hybrid's on the slab, corrected to the named method on a cluster that is cut from it, and so isn't independent of that hybrid's."], "members": [{"member": "amorphous SiO₂ with 4.1 F per nm²; site 2; (*O)SiF₃; bond to *O (a back bond)", "note": "Its own record lists a doubt.", "r²SCAN+rVV10": -0.19, "CCSD(T) on a cluster": -0.16, "HSE06-D3(BJ)": -0.18, "rev-vdW-DF2": -0.16, "RPBE": 0.02, "ωB97M-V on a cluster": -0.18}, {"member": "α-quartz SiO₂(0001) with 9.7 F per nm²; site 1; (*O)SiF₃; bond to *O (a back bond)", "note": "Its own record lists a doubt.", "r²SCAN+rVV10": -0.22, "CCSD(T) on a cluster": -0.2, "HSE06-D3(BJ)": -0.21, "rev-vdW-DF2": -0.18, "RPBE": 0.08, "ωB97M-V on a cluster": -0.2}], "agreement": {"margin": 0.03, "all methods but CCSD(T) on a cluster and RPBE and ωB97M-V on a cluster": {"on_each_member's_sign": {"agree": 2, "disagree": 0}, "on_each_pair's_order": {"agree": 0, "disagree": 0, "too_close_to_tell": 1}}, "all methods": {"on_each_member's_sign": {"agree": 0, "disagree": 1, "too_close_to_tell": 1}, "on_each_pair's_order": {"agree": 0, "disagree": 1}}, "HSE06-D3(BJ) against r²SCAN+rVV10": {"on_each_member's_sign": {"agree": 2, "disagree": 0}, "on_each_pair's_order": {"agree": 0, "disagree": 0, "too_close_to_tell": 1}, "mean_difference": 0.01, "mean_absolute_difference_as_percent_of_the_mean_size": 4.9, "mean_absolute_difference_in_changes_between_members_as_percent_of_their_mean_size": null}, "rev-vdW-DF2 against r²SCAN+rVV10": {"on_each_member's_sign": {"agree": 2, "disagree": 0}, "on_each_pair's_order": {"agree": 0, "disagree": 0, "too_close_to_tell": 1}, "mean_difference": 0.035, "mean_absolute_difference_as_percent_of_the_mean_size": 17.1, "mean_absolute_difference_in_changes_between_members_as_percent_of_their_mean_size": null}, "CCSD(T) on a cluster against r²SCAN+rVV10": {"on_each_member's_sign": {"agree": 2, "disagree": 0}, "on_each_pair's_order": {"agree": 0, "disagree": 0, "too_close_to_tell": 1}, "mean_difference": 0.025, "mean_absolute_difference_as_percent_of_the_mean_size": 12.2, "mean_absolute_difference_in_changes_between_members_as_percent_of_their_mean_size": null}, "RPBE against r²SCAN+rVV10": {"on_each_member's_sign": {"agree": 0, "disagree": 1, "too_close_to_tell": 1}, "on_each_pair's_order": {"agree": 0, "disagree": 0, "too_close_to_tell": 1}, "mean_difference": 0.255, "mean_absolute_difference_as_percent_of_the_mean_size": 124.4, "mean_absolute_difference_in_changes_between_members_as_percent_of_their_mean_size": null}, "ωB97M-V on a cluster against r²SCAN+rVV10": {"on_each_member's_sign": {"agree": 2, "disagree": 0}, "on_each_pair's_order": {"agree": 0, "disagree": 0, "too_close_to_tell": 1}, "mean_difference": 0.015, "mean_absolute_difference_as_percent_of_the_mean_size": 7.3, "mean_absolute_difference_in_changes_between_members_as_percent_of_their_mean_size": null}}}, {"quantity": "the reaction energy, in eV", "methods_and_checks": ["Plane-wave PAW DFT on slabs in VASP 6.6.1, with no zero-point terms. A learned potential proposed the structures, r²SCAN+rVV10 converged them, and any other method is a single point on those. Where 17 saddles from the same search were set against experiments, mostly for small molecules on silicon and metals, r²SCAN+rVV10's energy from the gas was off by 0.38 eV on average (70% of their mean size), and too low in 16. Against seven measured activation energies of eliminations from silanes, halodisilanes and germanes in the gas, r²SCAN+rVV10 with zero-point terms was off by 0.18 eV on average (8%), and missed our mark on the changes between like reactions (0.28 eV off, or about 100% of their mean size). On those molecules ωB97M-V (7%) and CCSD(T) (5%) met our marks. The highest step of one atom's removal didn't predict the measured activation energies of eight whole etches of Si and SiO₂, and missed our mark. Three of those, all by halogens or their atoms, had a stage for which no path to a stable product was found, and the other five were off by 0.8 eV on average (about 80%). These checks, and any counts of repeated searches, are from calculations in our DFT code, another code. The quickest 26 of 28 steps that were searched afresh in both codes had the same sort of outcome, though in one a search found only a part of the path. Their r²SCAN+rVV10 barriers and other energies differed by a mean 0.018 eV (under 2%), and by at most 0.05 eV but for two reaction energies (0.13 and 0.28 eV), whose searches probably found different products. The other 2 weren't compared. RPBE has no dispersion term, so can put a state that dispersion binds, as it does a large adsorbed molecule, far too high. The methods' agreement is therefore also counted without it. A value “on a cluster” is a hybrid's on the slab, corrected to the named method on a cluster that is cut from it, and so isn't independent of that hybrid's."], "members": [{"member": "amorphous SiO₂ with 4.1 F per nm²; site 2; (*O)SiF₃; bond to *O (a back bond)", "note": "Its own record lists a doubt.", "r²SCAN+rVV10": 0.29, "CCSD(T) on a cluster": 0.35, "HSE06-D3(BJ)": 0.25, "rev-vdW-DF2": 0.19, "RPBE": -0.15, "ωB97M-V on a cluster": 0.29}, {"member": "α-quartz SiO₂(0001) with 9.7 F per nm²; site 1; (*O)SiF₃; bond to *O (a back bond)", "note": "Its own record lists a doubt.", "r²SCAN+rVV10": 0.46, "CCSD(T) on a cluster": 0.48, "HSE06-D3(BJ)": 0.38, "rev-vdW-DF2": 0.3, "RPBE": -0.25, "ωB97M-V on a cluster": 0.42}], "agreement": {"margin": 0.03, "all methods but CCSD(T) on a cluster and RPBE and ωB97M-V on a cluster": {"on_each_member's_sign": {"agree": 2, "disagree": 0}, "on_each_pair's_order": {"agree": 1, "disagree": 0}}, "all methods": {"on_each_member's_sign": {"agree": 0, "disagree": 2}, "on_each_pair's_order": {"agree": 0, "disagree": 1}}, "HSE06-D3(BJ) against r²SCAN+rVV10": {"on_each_member's_sign": {"agree": 2, "disagree": 0}, "on_each_pair's_order": {"agree": 1, "disagree": 0}, "mean_difference": -0.06, "mean_absolute_difference_as_percent_of_the_mean_size": 16.0, "mean_absolute_difference_in_changes_between_members_as_percent_of_their_mean_size": 23.5}, "rev-vdW-DF2 against r²SCAN+rVV10": {"on_each_member's_sign": {"agree": 2, "disagree": 0}, "on_each_pair's_order": {"agree": 1, "disagree": 0}, "mean_difference": -0.13, "mean_absolute_difference_as_percent_of_the_mean_size": 34.7, "mean_absolute_difference_in_changes_between_members_as_percent_of_their_mean_size": 35.3}, "CCSD(T) on a cluster against r²SCAN+rVV10": {"on_each_member's_sign": {"agree": 2, "disagree": 0}, "on_each_pair's_order": {"agree": 1, "disagree": 0}, "mean_difference": 0.04, "mean_absolute_difference_as_percent_of_the_mean_size": 10.7, "mean_absolute_difference_in_changes_between_members_as_percent_of_their_mean_size": 23.5}, "RPBE against r²SCAN+rVV10": {"on_each_member's_sign": {"agree": 0, "disagree": 2}, "on_each_pair's_order": {"agree": 0, "disagree": 1}, "mean_difference": -0.575, "mean_absolute_difference_as_percent_of_the_mean_size": 153.3, "mean_absolute_difference_in_changes_between_members_as_percent_of_their_mean_size": 158.8}, "ωB97M-V on a cluster against r²SCAN+rVV10": {"on_each_member's_sign": {"agree": 2, "disagree": 0}, "on_each_pair's_order": {"agree": 1, "disagree": 0}, "mean_difference": -0.02, "mean_absolute_difference_as_percent_of_the_mean_size": 5.3, "mean_absolute_difference_in_changes_between_members_as_percent_of_their_mean_size": 23.5}}}]}